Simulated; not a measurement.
{"formula": "CoMn2TiO6", "space_group": "R3", "property": "lattice thermal conductivity", "of": {"temperature_K": 300}, "method": {"name": "the phonons' Boltzmann equation with three-phonon, four-phonon and isotope scattering but none by spins, and wave-like tunnelling between branches, on forces from r²SCAN+U", "program": "The DFT code, phono3py 4.13 and FourPhonon 1.3, with our own scripts for the force constants", "known_error": "In our test of r²SCAN near 300 K on 44 crystals that are bonded in three dimensions, it lay typically 13% above single crystals' measured values and 50% above polycrystals', and one in ten was off by a factor of 2. None of those was a metal or a magnet, or held hydrogen."}, "notes": ["The crystal is taken as perfectly ordered, and any mixing of its elements on one kind of site, as in a solid solution, would usually lower the conductivity, and greatly if their masses differ widely.", "The conductivity is a mean over directions, for the perfect lattice as it is at 0 K, whether or not that survives to this temperature.", "The force constants were fitted to the forces in 142 randomly displaced supercells, with Born charges found by perturbation theory with PBEsol+U, on the crystal as relaxed in that, with a U of 3.32 eV on Co and 3.9 eV on Mn.", "The forces are those of the ferrimagnetic state that was calculated, at 0 K. Heat that the spins carry is left out, and so is their scattering of phonons. That scattering would lower the lattice's part, above all where the spins are disordered. In our test at 300 K, MnF₂, MnO and MnTe, and NiO and Fe₂O₃ with a U, came out at 0.7 to 1.4 times their measured conductivities, but Cr₂O₃ at 3.4 times.", "The strongest bonds set the cubic forces' share, which says little of a loosely held atom.", "The carriers' medians are weighted by the heat that each mode carries, and that of the free path needn't be the product of the other two. These medians follow whichever modes still carry the heat, so more scattering can raise them.", "Branches are counted from the lowest at each wavevector.", "The phonons' mesh has 1,089 wavevectors, and a listed mode's share of the heat is that of all its equivalent wavevectors together. The modes nearest Γ also stand for the longer waves that the mesh misses, so their shares, and those of the lowest frequencies, depend on the mesh.", "Tunnelling between branches is in the conductivity, and is left out of the shares of the heat and of the medians.", "An element's sites are numbered in the order in which the structure lists them.", "The heat capacity and the diffusivity too are the vibrations' alone.", "Wavevectors q are in the reciprocal axes of the conventional cell.", "The remaining notes are on the crystal's structure and ground state.", "In our tests on oxides, the gap in r²SCAN with a U missed measured ones by 0.5 eV on average, and was about as often too wide as too narrow.", "r²SCAN+U can choose the wrong magnetic order, or give one to a crystal that really has none."], "values": {"conductivity_W_per_m_K": 8.3, "conductivity_by_axis_W_per_m_K": {"a": 9.0, "b": 9.0, "c": 6.8}, "isotopically_pure_conductivity_W_per_m_K": 8.3, "conductivity_in_100_nm_grains_W_per_m_K": 5.3, "conductivity_by_axis_within_one_100_nm_grain_W_per_m_K": {"a": 5.8, "b": 5.8, "c": 4.4}, "frequency_below_which_heat_is_carried_in_100_nm_grains_cm-1": {"50%": 103, "90%": 234}, "percent_of_heat_by_the_lowest_three_branches_in_100_nm_grains": 77, "lattice_thermal_diffusivity_mm2_per_s": 2.7, "isochoric_heat_capacity_MJ_per_m3_K": 3.09, "heat_carriers": {"median_free_path_nm": 42, "median_speed_km_per_s": 3.7, "median_lifetime_ps": 8.6, "percent_of_heat_capacity_that_carries_half_the_heat": 0.62}, "frequency_below_which_heat_is_carried_cm-1": {"50%": 78, "90%": 192}, "percent_of_heat_by_frequency_cm-1": {"0 to 50": 17, "50 to 100": 46, "100 to 150": 22, "150 to 200": 6, "200 to 250": 3, "250 to 300": 3, "over 300": 3}, "percent_of_heat_by_branch": {"1": 20, "2": 35, "3": 29, "4": 2, "5": 2, "6": 2, "7 to 30": 9}, "modes_that_carry_the_most_heat": [{"branch": 3, "at": "q = (1/11, 0, 0)", "equivalent_wavevectors": 6, "frequency_cm-1": 56, "speed_km_per_s": 7.9, "lifetime_ps": 36, "percent_of_heat": 10.2}, {"branch": 2, "at": "q = (1/11, 0, 0)", "equivalent_wavevectors": 6, "frequency_cm-1": 29, "speed_km_per_s": 4.2, "lifetime_ps": 66, "percent_of_heat": 5.2}, {"branch": 3, "at": "q = (0, 0, 1/3)", "equivalent_wavevectors": 2, "frequency_cm-1": 56, "speed_km_per_s": 7.0, "lifetime_ps": 38, "percent_of_heat": 3.8}, {"branch": 2, "at": "q = (1/11, 0, 1/3)", "equivalent_wavevectors": 6, "frequency_cm-1": 42, "speed_km_per_s": 4.0, "lifetime_ps": 46, "percent_of_heat": 3.3}, {"branch": 1, "at": "q = (0, 1/11, 1/3)", "equivalent_wavevectors": 6, "frequency_cm-1": 42, "speed_km_per_s": 4.1, "lifetime_ps": 35, "percent_of_heat": 2.6}, {"branch": 3, "at": "q = (1/11, 1/11, 0)", "equivalent_wavevectors": 6, "frequency_cm-1": 95, "speed_km_per_s": 7.5, "lifetime_ps": 11, "percent_of_heat": 2.3}, {"branch": 3, "at": "q = (1/11, 0, 1/3)", "equivalent_wavevectors": 6, "frequency_cm-1": 76, "speed_km_per_s": 7.1, "lifetime_ps": 9.9, "percent_of_heat": 2.2}, {"branch": 2, "at": "q = (0, 1/11, 1/3)", "equivalent_wavevectors": 6, "frequency_cm-1": 43, "speed_km_per_s": 3.9, "lifetime_ps": 30, "percent_of_heat": 2.1}], "heat_capacity_weighted_anharmonic_linewidth_percent_of_frequency": 1.8, "cubic_forces_at_classical_thermal_displacements_percent_of_harmonic": 15, "four_phonon_percent_of_heat_carrying_phonons_scattering": 5, "tunnelling_percent_of_conductivity": 5}, "structure": {"cell": {"a": 5.05, "c": 14.022}, "sites": [["Co", "3a", 0, 0, 0], ["Mn", "3a", 0, 0, 0.2069], ["Mn", "3a", 0, 0, 0.7183], ["Ti", "3a", 0, 0, 0.5129], ["O", "9b", 0.0223, 0.3775, 0.7852], ["O", "9b", 0.0382, 0.6936, 0.2741]], "relaxed_in": "r²SCAN+U (U = 2.3 eV on Co, 1.7 eV on Mn and 1.4 eV on Ti)", "starting_structure": "a calculated one from the Alexandria database"}, "ground_state": {"method": "r²SCAN+U", "program": "dft", "energy_above_hull_meV_per_atom": 38, "magnetic_order": "ferrimagnetic"}, "notes_on_the_results": {"notes": ["The conductivity would be 5% higher without four-phonon scattering, and unchanged in the relaxation-time approximation.", "Our own correction for the longest sound waves, which phono3py's mesh samples poorly, gives 14% of the conductivity.", "The grains' walls are taken to scatter every phonon. The conductivity in grains includes 0.39 W/(m K) of tunnelling, which was calculated again with the walls' scattering added to the modes' widths. The values by axis within one grain include tunnelling.", "Tunnelling isn't calculated again for the mean values without four-phonon scattering and with one isotope of each element, but is held at 0.39 W/(m K).", "By the fitted force constants, the lowest optical mode at Γ is 159 cm⁻¹, moving the atoms mostly along c, with 46% of its kinetic energy on Co and 43% on Mn (40% on Mn2); and the lowest mode of the waves that double the cell, at q = (0, 0, 3/2), is 106 cm⁻¹, moving the atoms mostly perpendicular to c, with 34% of its kinetic energy on O (19% on O1 and 15% on O2), 33% on Mn (24% on Mn1) and 25% on Ti. A mode can be low because its atoms are heavy, so these shares needn't show which atom is held most loosely.", "A separate calculation of its harmonic spectrum, by frozen waves, found no imaginary mode at its own wavevectors."]}, "run_times": {"this_property": ["Drawing of randomly displaced supercells: 2 s on 4 vCPUs (AMD EPYC).", "r²SCAN+U single point, 146 runs (spin-polarised): from 14 s (30 atoms, 18 k-points) to 3.0 min (50 atoms, 50 k-points) on 16 vCPUs, summing to 1.7 h.", "PBEsol+U single point, 6 runs (10 atoms, spin-polarised): from 3 s (98 k-points) to 41 s (8×8×8 k-mesh) on 4 vCPUs, summing to 80 s.", "PBEsol+U search for the lowest filling of the orbitals, 2 runs (10 atoms, spin-polarised, light settings): 3 s (3×3×3 k-mesh) and 11 s (25 k-points) on 4 vCPUs (AMD EPYC).", "PBEsol+U relaxation (10 atoms, 200 k-points, spin-polarised, 7 steps): 12 s on 16 vCPUs (AMD EPYC).", "PBEsol+U single point with band energies (10 atoms, 432 k-points, bands at 248 k-points, spin-polarised): 20 s on 16 vCPUs (Intel Xeon).", "PBEsol+U single point with band energies, 2 runs (10 atoms, 432 k-points, spin-polarised): 11 s (bands at 30 k-points) and 12 s (bands at 47 k-points) on 4 vCPUs (AMD EPYC).", "PBEsol+U DFPT permittivity and Born charges with their ground state (10 atoms, 6×6×6 k-mesh, further k-points of its own for the field's response, spin-polarised): 2.9 min on 16 vCPUs (Intel Xeon).", "phono3py and FourPhonon, phonon Boltzmann transport with three-phonon scattering and randomly sampled four-phonon processes, after a fit of force constants to given forces (10 atoms, 1,089 three-phonon q-points): 5.0 min on 16 vCPUs (AMD EPYC).", "Together these used 29 vCPU-hours."]}}